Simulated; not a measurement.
{"formula": "W2MnFe5B2", "space_group": "P4/mbm", "property": "plasma frequency and Fermi velocity", "method": {"name": "r²SCAN", "program": "The DFT code and BoltzTraP2 26.3.1", "known_error": "In our tests on 28 metals, its plasma frequencies missed the measured ones by 13% in the median and were mostly too high, most of all in the magnets Fe and FeSn, at 1.7 and 2.6 times the measured."}, "notes": ["BoltzTraP2 interpolated the bands from 358 irreducible k-points. The sums over the Fermi surface are at 300 K, without spin–orbit coupling. The plasma frequency is Drude's, unscreened. All electrons are taken to have one mean free path λ, which isn't calculated. Correlations that make electrons heavier are left out.", "These are the figures of the magnetic order that is given, and can change much with that order.", "The remaining notes are on the crystal's structure and ground state.", "r²SCAN puts the magnetic metals Cr, Fe and Co too low in energy beside many of their compounds, so one that has been made can seem unstable, most of all where that element is among its competing phases.", "r²SCAN can give a metal moments that are too large, or that the real one lacks, and can choose the wrong order."], "caution": "The crystal's structure or ground state is in some doubt; see the notes after the results.", "values": {"plasma_frequency_eV": 2.74, "rms_fermi_velocity_1e5_m_per_s": 2.15, "resistivity_times_mean_free_path_1e-16_ohm_m2": 15.9, "lowest_plasma_frequency_eV": 2.31, "highest_plasma_frequency_eV": 3.44, "resistivity_times_mean_free_path_along_best_axis_1e-16_ohm_m2": 11.8, "resistivity_times_mean_free_path_along_worst_axis_1e-16_ohm_m2": 19.3, "spin_polarisation_of_current_percent": -10}, "structure": {"cell": {"a": 8.426, "c": 2.987}, "sites": [["W", "4g", 0.1779, 0.6779, 0], ["Mn", "2a", 0, 0, 0], ["Fe", "2c", 0, 0.5, 0.5], ["Fe", "8j", 0.0678, 0.217, 0.5], ["B", "4g", 0.3792, 0.8792, 0]], "relaxed_in": "r²SCAN", "starting_structure": "a calculated one from the Alexandria database"}, "ground_state": {"method": "r²SCAN", "program": "dft", "energy_above_hull_meV_per_atom": 179, "magnetic_order": "ferrimagnetic", "kind_of_order_is_decided_in_this_method": false}, "notes_on_the_results": {"notes": ["The plasma frequency is 2.31 eV in the ab plane and 3.44 along c, with a root mean square of 2.74.", "The resistivity times λ is 19.3 × 10⁻¹⁶ Ω m² in the ab plane and 11.8 along c, with a harmonic mean of 15.9.", "The mean plasma frequency is 1.84 eV for the majority spin and 2.03 eV for the minority spin, which add in squares. In these sums the two spins have 0.29 and 0.36 states per eV and atom, with root-mean-square velocities of 2.16 and 2.15 × 10⁵ m/s. With one relaxation time, the current's spin polarisation is 10%, in favour of the minority spin.", "The remaining notes are on the crystal's structure and ground state.", "The magnetic order is undecided, since the lowest states are too close to rank with confidence.", "A non-collinear magnetic order, of which none was calculated, is likely to be lower."]}, "run_times": {"this_property": ["r²SCAN single point with band energies, 5 runs (20 atoms, 396 k-points, spin-polarised): from 60 s (bands at 320 k-points) to 2.8 min (bands at 358 k-points) on 16 vCPUs, summing to 9.0 min.", "BoltzTraP2, band interpolation and Boltzmann transport, 3 runs (20 atoms, 23 bands): from 8 s (56 irreducible k-points) to 10 s (358 irreducible k-points) on 4 vCPUs (AMD EPYC), summing to 26 s.", "Together these used 2.4 vCPU-hours."]}}